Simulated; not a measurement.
{"formula": "Ba3SrTi4O12", "space_group": "I4mm", "property": "Pockels effect", "method": {"name": "r²SCAN perturbation theory for χ⁽²⁾, the Raman tensors, the Born charges and the vibrations at Γ, in a clamped cell at 0 K and at low optical frequency", "program": "The DFT code, with our own scripts for combining those by Veithen, Gonze and Ghosez's formula", "known_error": "In our tests of χ⁽²⁾, from which the electrons' part follows, on 17 crystals with gaps over 1.5 eV in r²SCAN, a main entry was typically 15% from the one measured with infrared light and at worst 3 times it, in NaNO₂, and small entries were far rougher."}, "notes": ["The electrons' response keeps r²SCAN's own gap, which is about 2.2 eV on its k-mesh, though a mesh can miss the band edges. The electrons' part of r doesn't rest on the vibrations, and is given for its own best directions.", "The remaining notes are on the crystal's structure and ground state.", "The gap in r²SCAN is typically 20 to 30% too narrow, by our tests."], "values": {"largest_r_pm_per_V": null, "largest_n3r_pm_per_V": null, "largest_n3r_over_the_permittivity_along_the_field_pm_per_V": null, "largest_electrons_part_pm_per_V": 2.03, "refractive_indices_for_light_polarised": {"across c": 2.383, "along c": 2.252}}, "structure": {"cell": {"a": 7.912, "c": 8.123}, "sites": [["Ba", "2a", 0, 0, 0], ["Ba", "4b", 0, 0.5, 0.0006], ["Sr", "2a", 0, 0, 0.5089], ["Ti", "8c", 0.2492, 0.2492, 0.2591], ["O", "8c", 0.2466, 0.2466, 0.4848], ["O", "8d", 0.2476, 0, 0.7399], ["O", "8d", 0.2492, 0, 0.2408]], "relaxed_in": "r²SCAN", "starting_structure": "an ordered model of a disordered alloy, made by putting other elements into a structure from the Materials Project or the Crystallography Open Database and relaxing it with the learned potential PET-OMat"}, "ground_state": {"method": "r²SCAN", "program": "dft", "energy_above_hull_meV_per_atom": 6, "magnetic_order": "none"}, "notes_on_the_results": {"notes": ["No r is given. A vibration at Γ is imaginary, at 106i cm⁻¹, so in r²SCAN the crystal would distort, unless zero-point motion or heat holds it. The ions' response is given only at a minimum. That vibration's kinetic energy is 55% O and 44% Ti. Moving the atoms along the vibration at 106i cm⁻¹ would lower the space group to Cm, or further, depending on how its components are combined."]}, "run_times": {"this_property": ["r²SCAN DFPT Raman tensors and χ⁽²⁾ with their ground state (20 atoms, 4×4×4 k-mesh, further k-points of its own for the field's response): 2.0 min on 16 vCPUs (AMD EPYC).", "r²SCAN DFPT Γ-point phonons, permittivity and Born charges with their ground state (20 atoms, 4×4×4 k-mesh, further k-points of its own for the field's response): 53 s on 16 vCPUs (AMD EPYC).", "Together these used 46 vCPU-minutes."]}}